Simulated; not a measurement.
{"formula": "Na6PbO5", "space_group": "I4mm", "property": "relaxed structure and formation energy", "method": {"name": "r²SCAN", "program": "our DFT code", "known_error": "On oxides and halides in our tests, it missed measured formation enthalpies by 0.07 eV per atom and volumes by 1% on average. Its competing phases and elements may have used any of our builds. Put on one zero, their energies agreed within 0.13 meV per atom in nine of ten, but about one magnetic run in fifty ended in another state."}, "notes": ["A learned potential took the relaxation's first steps, and DFT finished it. No distortion of lower symmetry was looked for, except any that an order of spins or orbitals brings, so the crystal may be unstable against one.", "The values with spin–orbit coupling rest on a further run, with no atom moved. All the others leave it out. In our tests on six compounds, our DFT code and VASP differed by 0.01 eV per atom on average in the coupling's effect on the formation energy.", "The hull is built from a list of measured and predicted phases of these elements, in the same method. Most of those were relaxed by a learned potential and then loosely by DFT, which in a few left the potential's cell as it was.", "Without spin–orbit coupling, which lowers free atoms of Tl, Pb, Bi and Po, the cohesive energy is too high.", "A label such as Na1 counts that element's sites, in the structure's order.", "The formation energy is relative to bcc Na, fcc Pb and O₂ molecules.", "The gap in r²SCAN is typically 20 to 30% too narrow, by our tests."], "structure": {"cell": {"a": 7.71, "c": 5.522}, "sites": [["Na", "4b", 0, 0.5, 0], ["Na", "8c", 0.1986, 0.1986, 0.098], ["Pb", "2a", 0, 0, 0.6578], ["O", "2a", 0, 0, 0.2748], ["O", "8d", 0.2725, 0, 0.7603]], "relaxed_in": "r²SCAN", "before_relaxation": {"source": "a calculated one from the Materials Project", "space_group": "I4mm", "cell": {"a": 7.7, "c": 5.518}, "sites": [["Na", "4b", 0, 0.5, 0], ["Na", "8c", 0.1985, 0.1985, 0.0953], ["Pb", "2a", 0, 0, 0.6558], ["O", "2a", 0, 0, 0.2724], ["O", "8d", 0.2731, 0, 0.7598]]}}, "values": {"formation_energy_eV_per_atom": -1.433, "energy_above_hull_meV_per_atom": 0, "cohesive_energy_eV_per_atom": 3.39, "band_gap_eV": 1.76, "gap_is_direct": true, "least_direct_gap_eV": 1.76, "density_g_per_cm3": 4.3, "volume_Å3_per_atom": 13.68, "magnetic_order": "none", "formation_energy_with_spin_orbit_eV_per_atom": -1.415, "band_gap_with_spin_orbit_eV": 1.78, "least_direct_gap_with_spin_orbit_eV": 1.78, "dimensions_of_bonding": 3, "is_polar": true, "nearest_neighbours_Å": {"Pb–O": 2.11, "Na–O": 2.2}, "neighbours": {"Na1": "4 O (2 at 2.20 and 2 at 2.27 Å) [NaO₄ tetrahedron, angles 101 to 112°]", "Na2": "5 O (1 at 2.38, 2 at 2.48 and 2 at 2.50 Å) [distorted NaO₅ square pyramid]", "Pb": "5 O (1 at 2.11 and 4 at 2.18 Å) [PbO₅ square pyramid]", "O1": "1 Pb at 2.11 Å and 4 Na at 2.38 Å", "O2": "1 Pb at 2.18 Å and 6 Na at 2.20 to 2.50 Å"}, "shortest_distances_of_other_pairs_Å": {"Na–Na": 2.76, "Na–Pb": 3.26}, "lowest_mixture_of_other_formulas": [{"formula": "Na2O", "space_group": "Fm-3m", "share_of_atoms": 0.5, "formation_energy_eV_per_atom": -1.356, "structure_is_from": "the Materials Project"}, {"formula": "Na2PbO3", "space_group": "C2/c", "share_of_atoms": 0.5, "formation_energy_eV_per_atom": -1.494, "structure_is_from": "the Materials Project"}], "energy_above_that_mixture_meV_per_atom": -8}, "measured": ["Measured: volume 13.72 Å³/atom (diffraction)."], "notes_on_the_results": {"notes": ["Through its 4 O, Na1 shares edges with 6 Na, and corners with 8 Na (Na–O–Na 98 to 131°) and 4 Pb. Through its 5 O, Na2 shares edges with 6 Na and 2 Pb, and corners with 11 Na (Na–O–Na 98 to 150°) and 1 Pb. Through its 5 O, Pb shares edges with 8 Na, and corners with 12 Na.", "Another structure of this formula, one from the Materials Project in space group Cmcm, lies 4 meV per atom above the crystal, which counts as a tie, and has nearly the same volume.", "The relaxed crystal is itself among the listed phases, one from the Materials Project, and the Materials Project or the COD lists a sample in its space group.", "No moments survive from a start with parallel spins.", "The band gap is direct, at Γ."]}, "run_times": {"relaxation_and_ground_state": ["Our DFT code, r²SCAN single point, 3 runs (12 atoms): from 8 s (45 k-points) to 16 s (256 k-points) on 4 vCPUs (AMD EPYC), summing to 33 s.", "Our DFT code, r²SCAN relaxation (12 atoms, 4×4×4 k-mesh, 5 steps): 12 s on 4 vCPUs (AMD EPYC).", "Our DFT code, r²SCAN single point with band energies, 2 runs (12 atoms, 4×4×4 k-mesh): 13 s (bands at 3 k-points) and 14 s (bands at 52 k-points) on 4 vCPUs (AMD EPYC).", "Our DFT code, r²SCAN+SOC single point with band energies (12 atoms, 45 k-points, bands at 8 k-points): 16 s on 4 vCPUs (AMD EPYC).", "Together these used 5.9 vCPU-minutes."]}}